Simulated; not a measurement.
{"formula": "CoSn", "space_group": "C2/m", "property": "plasma frequency and Fermi velocity", "method": {"name": "r²SCAN", "program": "The DFT code and BoltzTraP2 26.3.1", "known_error": "In our tests on 28 metals, its plasma frequencies missed the measured ones by 13% in the median and were mostly too high, most of all in the magnets Fe and FeSn, at 1.7 and 2.6 times the measured."}, "notes": ["BoltzTraP2 interpolated the bands from 3095 irreducible k-points. The sums over the Fermi surface are at 300 K, without spin–orbit coupling, averaged over magnetic domains. The plasma frequency is Drude's, unscreened. All electrons are taken to have one mean free path λ, which isn't calculated. Correlations that make electrons heavier are left out.", "These are the figures of the magnetic order that is given, and can change much with that order.", "The remaining notes are on the crystal's structure and ground state.", "r²SCAN puts the magnetic metals Cr, Fe and Co too low in energy beside many of their compounds, so one that has been made can seem unstable, most of all where that element is among its competing phases. r²SCAN puts grey tin, the reference for Sn, about 0.1 eV per atom too far below white tin, the metal (against the real difference in Mehl et al., arXiv:2010.07168). So a metal's formation energy can be about 0.1 eV too high for each Sn atom, as our fit to measured intermetallics also finds, with a wide scatter. That changes its energy above the hull only where elemental Sn is a competing phase.", "r²SCAN can give a metal moments that are too large, or that the real one lacks, and can choose the wrong order."], "caution": "The crystal's structure or ground state is in some doubt; see the notes after the results.", "values": {"plasma_frequency_eV": 2.29, "rms_fermi_velocity_1e5_m_per_s": 2.77, "resistivity_times_mean_free_path_1e-16_ohm_m2": 28.4, "lowest_plasma_frequency_eV": 1.8, "highest_plasma_frequency_eV": 2.74, "resistivity_times_mean_free_path_along_best_axis_1e-16_ohm_m2": 21.7, "resistivity_times_mean_free_path_along_worst_axis_1e-16_ohm_m2": 42.5}, "structure": {"cell": {"a": 12.673, "b": 4.082, "c": 5.228, "beta": 102.58}, "sites": [["Co", "2a", 0, 0, 0], ["Co", "2c", 0, 0, 0.5], ["Co", "4i", 0.2122, 0, 0.3616], ["Sn", "4i", 0.1772, 0, 0.8367], ["Sn", "4i", 0.4278, 0, 0.7072]], "relaxed_in": "r²SCAN", "starting_structure": "a calculated one from the Alexandria database"}, "ground_state": {"method": "r²SCAN", "program": "dft", "energy_above_hull_meV_per_atom": 90, "magnetic_order": "antiferromagnetic", "kind_of_order_is_decided_in_this_method": false}, "notes_on_the_results": {"notes": ["The plasma frequency is 2.74 eV along b, 2.23 normal to the ab plane and 1.80 along a, with a root mean square of 2.29. On their own k-mesh, these sums have 0.43 states per eV and atom at the Fermi level.", "The resistivity times λ is 21.7 × 10⁻¹⁶ Ω m² along b, 27.7 normal to the ab plane and 42.5 along a, with a harmonic mean of 28.4.", "The remaining notes are on the crystal's structure and ground state.", "Another structure of this formula, one from the Materials Project in space group P6/mmm, lies 24 meV per atom below the crystal.", "The magnetic order is undecided, since the lowest states are too close to rank with confidence.", "In its magnetic order, a distortion strains the crystal by up to 0.6% and shifts atoms by up to 0.08 Å, which is averaged out in the structure that is given."]}, "run_times": {"this_property": ["r²SCAN single point with band energies, 15 runs (16 atoms, 384 k-points, spin-polarised): from 89 s (bands at 320 k-points) to 2.6 min (bands at 360 k-points) on 16 vCPUs (AMD EPYC), summing to 31 min.", "BoltzTraP2, band interpolation and Boltzmann transport, 4 runs (16 atoms): from 4 s (14 bands, 152 irreducible k-points) to 44 s (16 bands, 3,095 irreducible k-points) on 4 vCPUs (Intel Xeon), summing to 65 s.", "Together these used 8.4 vCPU-hours."]}}